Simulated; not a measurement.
{"formula": "Ag3Sn2Ge3P6", "space_group": "I-43m", "property": "point defect", "of": {"defect": "N on P's site"}, "method": {"name": "HSE06 supercell at one k-point, with the atoms held where r²SCAN left them after a search in PBEsol, and corrected for its size", "program": "VASP 6.6.1, with our DFT code for the band gap and the permittivities, and pydefect 0.10.1 for the correction", "known_error": "This sort of defect wasn't checked systematically, but donors' levels deeper than 0.1 eV were 0.3 eV from measured ones on average, and anion vacancies' 0.5 eV."}, "notes": ["Charges from +2 to −2 were calculated, in a supercell of 56 atoms whose images lie 10.5 Å apart. There, at one mean-value k-point, away from Γ, VASP relaxed 16 defect structures with PBEsol, and then, with r²SCAN, the best at each charge that the defect held. A relaxation stops, often at its first step in the second functional, once it is predicted to gain under 4 meV more in the first or 8 meV in the second, and that gain is counted. One that runs out of steps may have up to 50 meV left. The size correction (after Kumagai and Oba) uses a static permittivity of 19.5, from our DFT code's perturbation theory with r²SCAN. That functional gives this crystal a direct gap of only 0.35 eV, so the permittivity is a rough one, from a coarse k-mesh that avoids the points of high symmetry.", "VASP then ran HSE06 on one of the defect's structures and on the perfect cell, with the atoms held. Those are the states that were stable in r²SCAN or might become so, and the hybrid hasn't tested any other charge. The valence-band top is the perfect cell's highest level, moved by r²SCAN's step from its k-point to the true top, and the gap of 0.5 eV is HSE06's by our DFT code. These values leave out spin–orbit coupling, which hardly changes the ground state's gap.", "An electron that might trap itself beside it wasn't sought. Only the nearest neighbours are listed, so longer bonds may be left out."], "caution": "The crystal's structure or ground state is in some doubt; see the notes after the results.", "values": {"host_band_gap_eV": 0.5, "stable_charges": [0], "transition_levels": []}, "structure": {"cell": {"a": 10.541}, "sites": [["Ag", "12e", 0.1941, 0, 0], ["Sn", "8c", 0.2064, 0.2064, 0.2064], ["Ge", "12d", 0.25, 0.5, 0], ["P", "24g", 0.1253, 0.1253, 0.6341]], "relaxed_in": "r²SCAN", "starting_structure": "a measured one from the Crystallography Open Database"}, "ground_state": {"method": "r²SCAN", "program": "our DFT code", "energy_above_hull_meV_per_atom": 0, "magnetic_order": "none"}, "notes_on_the_results": {"notes": ["The defect is neutral at every Fermi level, with no level found in the gap. No positive state was found to be stable in the gap. No negative state was found to be stable in the gap.", "Counting from the valence-band top, the study from r²SCAN's energies, in the same gap, has no level in the gap.", "At a charge of 0, it has 2 Ge at 1.91 Å and 1 Sn at 2.25 Å, where P had 2 Ge at 2.34 Å, 1 Ag at 2.60 Å and 1 Sn at 2.62 Å (of which 1 Ag is now 3.25 Å away), and lies 0.5 Å off the site.", "The remaining notes are on the crystal's structure and ground state.", "The ground state's band edges weren't searched for again with spin–orbit coupling, so its gap with that may be too wide.", "In r²SCAN, a gap as narrow as this crystal's is often half the real one, or less."]}, "run_times": {"this_property": ["Our DFT code, r²SCAN single point (28 atoms, 3×3×3 k-mesh): 25 s on 4 vCPUs (AMD EPYC).", "Our DFT code, HSE06 single point with band energies (28 atoms, 3×3×3 k-mesh, bands at 4 k-points): 2.5 min on 32 vCPUs (AMD EPYC).", "Our DFT code, r²SCAN single point with band energies (28 atoms, 32 k-points, bands at 4 k-points): 43 s on 4 vCPUs (AMD EPYC).", "Our DFT code, r²SCAN DFPT permittivity and Born charges with their ground state (28 atoms, 3×3×3 k-mesh): 13 min on 16 vCPUs (AMD EPYC).", "Our DFT code, r²SCAN DFPT Γ-point phonons with their ground state (28 atoms, 3×3×3 k-mesh): 43 min on 16 vCPUs (AMD EPYC).", "pydefect, finite-size charge corrections, 14 runs: 2 to 3 s each on 4 vCPUs, summing to 32 s.", "Its runs, timed or not, include those on the perfect crystal, and the semilocal search for the defect's structures."]}}